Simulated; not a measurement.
{"formula": "BiAlO4", "space_group": "Cmmm", "property": "dielectric response", "method": {"name": "r²SCAN perturbation theory, at 0 K", "program": "dft", "known_error": "In our tests of r²SCAN on salts of Pb or Bi, without spin–orbit coupling, the static permittivity was typically 17% from the measured one and up to 68% (12 crystals), and no electronic permittivity under 10 was compared with a measurement."}, "notes": ["The indices and the reflectance, at normal incidence, hold well below the gap and above the vibrations, and the polarisability is by Clausius and Mossotti's relation. A single permittivity is a mean over directions, and the single index and the reflectance follow from the mean electronic permittivity. The principal indices are listed lowest first, and the birefringence is their spread.", "Tensors have x along a and y in the plane of a and b, and a Born tensor is that of the atom at its site's listed position, with a row for each direction of the field. An element's sites are numbered in the structure's order.", "The listed frequencies are harmonic, at Γ and transverse, with each degenerate set given once. Stability away from Γ wasn't calculated."], "caution": "Some of these results are doubtful; see the notes after them.", "values": {"static_permittivity": 14.2, "electronic_permittivity": 5.44, "ionic_permittivity": 8.75, "refractive_index": 2.33, "principal_refractive_indices": [2.118, 2.292, 2.568], "birefringence": 0.449, "reflectance_below_the_gap": 0.16, "electronic_polarisability_Å3_per_formula_unit": 9.54, "static_permittivity_tensor": [[17.4, 0, 0], [0, 11.5, 0], [0, 0, 13.6]], "electronic_permittivity_tensor": [[6.59, 0, 0], [0, 4.49, 0], [0, 0, 5.25]], "born_charges_e": [{"site": "Bi", "mean": 4.72, "tensor": [[4.74, 0, 0], [0, 3.57, 0], [0, 0, 5.84]]}, {"site": "Al", "mean": 3.59, "tensor": [[3.48, 0, 0], [0, 4.01, 0], [0, 0, 3.28]]}, {"site": "O1", "mean": -2.15, "tensor": [[-2.86, 0, 0], [0, -1.42, 0], [0, 0, -2.17]]}, {"site": "O2", "mean": -2.0, "tensor": [[-1.25, 0, 0], [0, -2.37, 0], [0, 0, -2.38]]}], "infrared_active_frequencies_cm-1": [191, 223, 259, 388, 414, 427, 545, 555, 618], "permittivity_that_each_adds": [0.23, 2.57, 1.14, 0.08, 2.49, 0.71, 0.07, 0.96, 0.49], "other_optical_frequencies_cm-1": [127, 369, 392, 515, 621, 722], "highest_polar_longitudinal_frequency_cm-1": 754}, "structure": {"cell": {"a": 6.465, "b": 6.555, "c": 3.16}, "sites": [["Bi", "2a", 0, 0, 0], ["Al", "2c", 0.5, 0, 0.5], ["O", "4g", 0.3194, 0, 0], ["O", "4j", 0, 0.2118, 0.5]], "relaxed_in": "r²SCAN", "starting_structure": "a calculated one from the Alexandria database"}, "ground_state": {"method": "r²SCAN", "program": "dft", "energy_above_hull_meV_per_atom": 104, "magnetic_order": "none"}, "notes_on_the_results": {"notes": ["The k-mesh may be coarse for the vibrations. It wasn't refined further, since a small error in their forces would change the static permittivity by under 4%.", "The least direct gap is only 0.44 eV in r²SCAN, whose gaps are usually too narrow, and spin–orbit coupling is left out, so the electronic permittivity and the figures that follow from it may be far off.", "Of the 8.75 that the ions add to the mean permittivity, 2.57 comes from the vibration at 223 cm⁻¹ (kinetic energy 86% O), 2.49 from that at 414 cm⁻¹ (59% O and 37% Al) and 1.14 from that at 259 cm⁻¹ (77% O and 21% Bi). The lowest vibration that adds 0.1 or more is at 191 cm⁻¹ (52% Al, 25% O and 23% Bi), and adds 0.23. The polar vibrations' mean frequency, weighted by what each adds and taken over inverse squares, is 298 cm⁻¹.", "The lowest optical vibration's kinetic energy is 100% O, and the highest one's 100% O.", "The structure's symmetry forbids piezoelectricity.", "The remaining notes are on the crystal's structure and ground state.", "In r²SCAN, a gap as narrow as this crystal's is often half the real one, or less."]}, "run_times": {"this_property": ["r²SCAN DFPT Γ-point phonons, permittivity and Born charges with their ground state (6 atoms, 512 k-points, further k-points of its own for the field's response): 73 s on 16 vCPUs (Intel Xeon)."]}}